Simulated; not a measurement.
{"formula": "Li2NiCr(PO4)2", "space_group": "P2_1/m", "property": "orbital make-up of the electronic states", "method": {"name": "r²SCAN+U (U = 2.4 eV on Ni and 1 eV on Cr), with Löwdin's projections of the states", "program": "our DFT code", "known_error": "In our tests on eleven compounds of Cr to Ni, VASP's U, which acts on other orbitals than our DFT code's, gave the d states 1 to 9 points more of the valence edge, in one made the lowest empty state another band's, and moved the d states' centre up by up to 0.4 eV and the anion's p down by up to 0.6 in the five where those were compared, while another choice of orbitals often changes a share by 10 to 60% of itself."}, "notes": ["Our DFT code projects the states on free atoms' orbitals, made orthogonal by Löwdin's method, and our own script averages over energy, so counts and shares are approximate.", "A shell's centre is the mean energy of the middle 80% of its filled states, over all its element's atoms, and its marks are the means around their 10% and 90% points. Its count includes its share of the bonds, so a formally empty shell has one too.", "What a shell has below the lowest energy that is counted, as in the 2s bands of N, O and F, is left out, so its count can be short.", "Energies are from the valence-band top, and states are counted down to −12 eV. A shell may have gaps between its marks, so its centre is a mean and needn't be a level. Weight in a distant band can pull a mark far out, and the centre too.", "The U lowers the filled states of the shell that it acts on and raises the empty ones, so these figures depend on its size.", "The shares of the highest filled and the lowest empty state are means over any states that are degenerate with them. Those within 0.3 eV can differ, since a flatter band nearby can outweigh that state.", "The rest of the states lies in shells that aren't named, such as most elements' outer s, or in no orbital, as between the atoms. Most metals' empty p shells aren't projected on, so their neighbours' counts and shares take in part of that weight.", "The remaining notes are on the crystal's structure and ground state.", "In our tests on oxides, the gap in r²SCAN with a U missed measured ones by 0.5 eV on average, and was about as often too wide as too narrow.", "r²SCAN+U can choose the wrong magnetic order, or give one to a crystal that really has none."], "caution": "The crystal's structure or ground state is in some doubt; see the notes after the results.", "values": {"filled_shells": {"Ni 3d": {"electrons_per_atom": 8.2, "centre_eV": -5.16, "lower_mark_eV": -7.7, "upper_mark_eV": -3.6}, "Cr 3d": {"electrons_per_atom": 4.4, "centre_eV": -2.01, "lower_mark_eV": -6.5, "upper_mark_eV": -0.2}, "P 3p": {"electrons_per_atom": 1.1, "centre_eV": -8.36, "lower_mark_eV": -9.2, "upper_mark_eV": -5.9}, "O 2p": {"electrons_per_atom": 5.1, "centre_eV": -6.11, "lower_mark_eV": -9.3, "upper_mark_eV": -3.8}}, "shares_within_0.3_eV_of_the_valence_band_top_percent": {"Cr 3d": 76, "O 2p": 15, "Ni 3d": 2, "P 3p": 1, "the rest": 6}, "shares_within_0.3_eV_of_the_conduction_band_bottom_percent": {"Ni 3d": 84, "O 2p": 8, "Cr 3d": 3, "P 3p": 1, "the rest": 4}, "shares_of_the_highest_filled_state_percent": {"Cr 3d": 75, "O 2p": 19, "P 3p": 1, "the rest": 5}, "shares_of_the_lowest_empty_state_percent": {"Ni 3d": 85, "O 2p": 5, "Cr 3d": 3, "P 3p": 1, "the rest": 5}}, "structure": {"cell": {"a": 4.697, "b": 6.074, "c": 10.029, "beta": 91.15}, "sites": [["Li", "2a", 0, 0, 0], ["Li", "2d", 0.5, 0, 0.5], ["Ni", "2e", 0.0211, 0.25, 0.2796], ["Cr", "2e", 0.452, 0.25, 0.7795], ["P", "2e", 0.5827, 0.25, 0.095], ["P", "2e", 0.9127, 0.25, 0.5919], ["O", "2e", 0.2397, 0.25, 0.5984], ["O", "2e", 0.2585, 0.25, 0.1004], ["O", "2e", 0.6912, 0.25, 0.9503], ["O", "2e", 0.7912, 0.25, 0.4476], ["O", "4f", 0.2162, 0.5444, 0.3394], ["O", "4f", 0.2718, 0.551, 0.8347]], "relaxed_in": "r²SCAN+U (U = 2.4 eV on Ni and 1 eV on Cr)", "starting_structure": "a calculated one from the Materials Project"}, "ground_state": {"method": "r²SCAN+U", "program": "our DFT code", "energy_above_hull_meV_per_atom": 56, "magnetic_order": "antiferromagnetic"}, "notes_on_the_results": {"notes": ["The remaining notes are on the crystal's structure and ground state.", "The lowest calculated mixture of competing phases rests on the fitted energy of Ni, with which that metal's compounds are usually off by 0.1 eV for each of its atoms, and seldom by over 0.3. Alloys and other metal-rich compounds of Ni are left out in r²SCAN+U, and one of them might lower the mixture.", "The electrons with a U may settle in several states, and this is the lowest that a search found in this cell."]}, "run_times": {"this_property": ["Our DFT code, r²SCAN+U single point with density of states (56 atoms, 72 k-points, 324-point k-mesh for the density of states, spin-polarised): 4.7 min on 16 vCPUs (Intel Xeon)."]}}